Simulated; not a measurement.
{"material": "amorphous SiO₂/largely crystalline HfO₂ with an oxide layer of 50% Nb and 50% Tm, at 10.9×10¹⁴ cations/cm²", "family": "thinner and thicker dipole layers between amorphous silica and largely crystalline hafnia", "design": {"dopant": "Nb", "codopant": "Tm", "share": 50, "cations": 12}, "added_cations_1e14_per_cm2": {"Nb": 5.44, "Tm": 5.44}, "method": "Learned potentials made this structure. NEP89 quenched the two films, and PET-MAD relaxed them, and then, with every mass set to 25 u, melted the middle of the stack at 5000 K, held it at 3200 K for 4.5 ps, cooled it to 1400 K in 9 ps and then to 100 K, and relaxed it. r²SCAN in our DFT code at 500 eV (PAW, Γ point, dipole correction) then relaxed it for up to 12 steps, towards 0.12 eV/Å. Atoms tagged 0 stayed where the potentials put them, and those tagged 2 moved as one body. The undoped stacks' and crystalline oxides' values were calculated beforehand in our DFT code, with the same PAW files. A threshold shift is the vacuum step of a blank, which is the same stack with a layer of HfO₂, less this stack's. The learned potential is poor for open 4f shells, so it melted Lu in place of Tm, and only the DFT relaxation tells the two apart. There Tm is trivalent, with its 4f electrons held in the core, so their levels are left out of the gap. The blank's layer has as many cations as this one. What HSE06 adds to the blank is taken from a blank with eight. No cell was tested for whether bonds still join the silica to the hafnia.", "check_against_measurements": "At this dose the method failed its check. With La, Al and Y, mean shifts from the blank were 0.37 V off, where predicting no shift gives 0.29, though the three came out in the measured order. From the stack with no layer, which wasn't the check's zero, they were 0.20 V off. The measured values were interpolated or scaled from other doses, and the other elements and quantities are unchecked at this one. No measured shift was compared for Nb. No measured shift was compared for Tm.", "limits": "There is no silicon channel, gate metal or fixed charge, and the layer was put at the interface by hand. The potentials have no explicit long-range electrostatics. PET-MAD's energies favour large dipoles more than r²SCAN's do, so it probably exaggerates differences between layers. The slab's free faces can set its gap. The melt's height is fixed by an assumed volume for each oxide, which the added thickness mostly repeats.", "note": "This is one small glass. Its step scatters from glass to glass by 0.6 to 1.2 V, depending on the layer, so only the mean of many is a prediction. A state's shares are as our DFT code divides it among the atoms, and another division would give other shares.", "caution": "Some of these results are doubtful; see the notes after them.", "zero_of_the_shifts": "The blank only adds HfO₂ to HfO₂, which should shift nothing, yet its vacuum step lies 0.41 ± 0.05 V from that of the stack with no layer, for an unknown cause. So the zero of these shifts is unsure by about that much, and those from the blank were mostly more negative than the measured ones. This layer's mean shift is negative from the blank and positive from the stack with no layer, so the calculation doesn't show which way it moves a threshold.", "threshold_shift_of_all_cells_V": {"mean": -0.107, "standard_error": 0.078, "cells": 128, "mean_from_the_stack_with_no_layer": 0.303}, "r2SCAN": {"vacuum_step_hafnia_less_silica_eV": -2.701, "slab_gap_eV": 2.745, "highest_filled_state_shares": {"O": 0.95, "Si": 0.03, "Hf": 0.0, "Tm": 0.02, "Nb": 0.0}, "lowest_empty_state_shares": {"O": 0.34, "Si": 0.0, "Hf": 0.07, "Tm": 0.0, "Nb": 0.59}, "threshold_shift_V": 0.974, "largest_force_left_eV_per_angstrom": 0.115, "dopants": {"Nb": {"effective_coordination_number": 4.45, "oxygen_bond_angstrom": 1.912, "share_of_its_oxygens_on_Si": 0.23, "share_of_its_oxygens_on_Hf": 0.35}, "Tm": {"effective_coordination_number": 5.32, "oxygen_bond_angstrom": 2.224, "share_of_its_oxygens_on_Si": 0.29, "share_of_its_oxygens_on_Hf": 0.25}}, "Si_O_Si_bridges": 41, "oxygens_on_one_Si": 14, "O_O_bonds": 0}, "structure_from_the_learned_potentials": {"cell_angstrom": [10.5, 10.5, 31.0], "elements": "O O O Si O Si Si Si Si O O O Si O O Si O O Si O Si O O Si O Si O Si O Si O O O O O Si O O Si O Si O O O O O O Si O O O O O O O Si O Si Si Si Si O Si O O O O O Si O O O O Hf O Hf Hf O O O O O O O O O Hf Hf O O O Hf O Hf O O O O Hf O Hf O O O Hf O Hf Hf O O O O Hf Hf Hf O Hf Hf O Hf O O O Hf Hf Hf O O O Hf O Hf O O O O O O O O Hf O O O O Tm O Tm O O O Nb O O Nb O O O Tm Nb Nb O O O O Tm O Nb O O Nb O O O O Tm O Tm O O", "tags": "101001111001011111000011000010001111110101010010000100011110101101010100221221221222211121211122222122112111212212211112111122121221112121111222111111111111111111111111111111111111", "positions_angstrom": [[9.876, 6.437, 10.976], [8.64, 5.703, 7.634], [2.105, 9.796, 9.342], [5.654, 4.928, 6.824], [6.681, 10.021, 8.933], [6.262, 1.075, 9.202], [0.526, 3.586, 18.435], [0.767, 6.08, 10.244], [2.092, 3.47, 9.631], [6.353, 4.644, 8.27], [8.553, 8.902, 7.515], [0.064, 3.4, 16.94], [1.719, 0.686, 8.614], [9.889, 1.909, 11.391], [7.358, 5.956, 11.73], [8.756, 0.993, 10.666], [5.131, 1.389, 10.317], [7.845, 0.446, 11.921], [2.967, 1.622, 6.045], [2.766, 3.223, 5.734], [8.082, 9.222, 9.013], [2.188, 3.916, 8.103], [7.957, 7.835, 9.838], [0.167, 1.982, 12.869], [8.873, 7.211, 5.486], [7.969, 4.474, 8.48], [9.904, 9.843, 5.474], [2.728, 4.519, 6.688], [2.341, 4.907, 14.946], [0.227, 0.651, 6.015], [0.451, 7.987, 6.856], [4.494, 1.259, 5.552], [5.889, 3.773, 11.203], [9.183, 10.195, 9.791], [8.28, 4.334, 10.04], [2.705, 8.28, 9.581], [1.512, 1.93, 9.673], [0.144, 6.503, 14.114], [8.563, 2.838, 6.092], [1.253, 0.806, 12.793], [8.208, 5.837, 6.063], [7.642, 1.768, 9.769], [2.876, 1.287, 7.64], [2.579, 10.438, 14.95], [8.455, 3.114, 7.706], [5.592, 3.574, 5.958], [3.632, 3.548, 10.066], [9.53, 8.482, 6.302], [0.432, 0.506, 7.631], [6.58, 5.996, 6.015], [1.726, 0.815, 5.353], [1.78, 7.32, 10.538], [4.114, 5.325, 6.949], [0.811, 6.047, 8.642], [7.326, 1.817, 5.677], [8.422, 7.142, 11.258], [5.403, 9.741, 12.475], [1.778, 10.021, 13.618], [4.209, 8.726, 12.154], [1.43, 6.865, 7.39], [4.63, 2.769, 11.049], [1.761, 5.754, 6.239], [7.384, 4.35, 11.42], [0.982, 3.276, 13.457], [8.563, 4.352, 5.407], [4.043, 8.406, 10.516], [5.712, 1.647, 7.791], [1.246, 4.533, 10.565], [5.797, 2.002, 6.22], [8.314, 8.2, 12.433], [2.737, 7.598, 8.02], [9.898, 2.016, 5.711], [8.162, 3.021, 23.833], [9.636, 10.02, 25.218], [6.143, 6.215, 15.697], [9.638, 3.02, 25.218], [1.799, 8.27, 24.115], [1.553, 8.402, 21.989], [0.432, 4.768, 25.586], [2.912, 6.52, 23.83], [6.706, 2.945, 16.228], [5.633, 6.522, 23.636], [8.491, 1.272, 25.646], [3.24, 4.77, 25.644], [8.16, 6.524, 23.834], [9.544, 9.624, 19.592], [5.664, 6.54, 21.59], [8.185, 8.192, 20.138], [0.431, 8.271, 25.589], [1.63, 4.762, 18.548], [5.632, 10.021, 23.637], [5.66, 3.11, 21.336], [1.604, 4.59, 21.875], [0.246, 6.574, 21.478], [0.385, 3.02, 23.63], [5.68, 1.27, 25.593], [2.914, 3.021, 23.83], [8.491, 8.273, 25.647], [4.386, 3.019, 25.22], [4.271, 1.257, 18.235], [7.049, 1.272, 24.122], [3.238, 1.271, 25.643], [0.488, 9.032, 16.86], [7.454, 7.981, 17.904], [7.05, 4.772, 24.12], [6.922, 6.531, 20.088], [8.209, 4.893, 20.133], [5.988, 9.353, 17.913], [0.383, 10.019, 23.631], [4.492, 5.122, 20.858], [0.383, 6.521, 23.631], [8.492, 4.773, 25.646], [5.592, 9.94, 21.548], [7.047, 8.272, 24.123], [1.801, 4.769, 24.115], [9.442, 1.252, 21.46], [2.896, 9.37, 16.586], [0.113, 10.102, 21.534], [1.452, 1.294, 22.006], [4.383, 10.02, 25.221], [3.834, 10.492, 20.731], [4.9, 9.552, 16.194], [2.011, 6.628, 20.265], [2.827, 8.477, 20.29], [1.8, 1.271, 24.114], [9.636, 6.521, 25.218], [9.482, 6.572, 19.868], [5.68, 4.77, 25.59], [6.927, 3.214, 19.826], [4.383, 6.519, 25.22], [5.635, 3.02, 23.636], [2.676, 4.572, 20.234], [3.65, 2.39, 15.366], [9.541, 8.278, 21.73], [3.238, 8.27, 25.642], [6.9, 8.299, 22.005], [0.431, 1.272, 25.586], [6.83, 4.74, 21.975], [6.574, 9.578, 19.868], [6.334, 1.29, 21.902], [0.091, 2.814, 21.506], [2.911, 10.021, 23.831], [8.16, 10.022, 23.834], [5.679, 8.27, 25.596], [3.828, 8.807, 18.521], [0.164, 4.615, 15.157], [3.81, 2.754, 20.452], [6.625, 4.228, 14.534], [8.321, 7.939, 15.216], [7.928, 3.577, 12.738], [6.057, 2.173, 13.864], [7.67, 1.346, 13.525], [9.484, 1.768, 14.003], [8.466, 4.986, 15.295], [3.127, 3.416, 14.004], [9.594, 4.745, 21.67], [2.624, 7.651, 15.846], [7.889, 5.015, 18.03], [4.012, 6.413, 14.877], [2.994, 1.169, 19.438], [0.149, 10.313, 18.141], [3.746, 2.506, 12.379], [2.706, 9.157, 12.628], [9.906, 6.546, 16.673], [0.428, 9.252, 14.099], [6.71, 8.564, 13.674], [4.393, 8.099, 21.445], [10.19, 7.858, 15.178], [7.192, 0.003, 14.676], [9.683, 3.519, 19.422], [7.957, 6.276, 16.629], [6.754, 0.587, 17.523], [1.912, 0.575, 17.779], [1.462, 10.056, 19.903], [4.686, 7.485, 13.174], [5.454, 1.234, 15.806], [1.384, 2.575, 19.588], [7.851, 2.47, 17.88], [4.611, 4.595, 13.858], [9.517, 1.081, 17.628]]}, "structure_after_r2SCAN": {"cell_angstrom": [10.5, 10.5, 31.0], "elements": "O O O Si O Si Si Si Si O O O Si O O Si O O Si O Si O O Si O Si O Si O Si O O O O O Si O O Si O Si O O O O O O Si O O O O O O O Si O Si Si Si Si O Si O O O O O Si O O O O Hf O Hf Hf O O O O O O O O O Hf Hf O O O Hf O Hf O O O O Hf O Hf O O O Hf O Hf Hf O O O O Hf Hf Hf O Hf Hf O Hf O O O Hf Hf Hf O O O Hf O Hf O O O O O O O O Hf O O O O Tm O Tm O O O Nb O O Nb O O O Tm Nb Nb O O O O Tm O Nb O O Nb O O O O Tm O Tm O O", "tags": "101001111001011111000011000010001111110101010010000100011110101101010100221221221222211121211122222122112111212212211112111122121221112121111222111111111111111111111111111111111111", "positions_angstrom": [[9.897, 6.41, 10.953], [8.64, 5.703, 7.634], [2.112, 9.794, 9.341], [5.654, 4.928, 6.824], [6.681, 10.021, 8.933], [6.258, 1.069, 9.19], [0.322, 3.36, 18.227], [0.801, 6.076, 10.239], [2.117, 3.465, 9.623], [6.353, 4.644, 8.27], [8.553, 8.902, 7.515], [-0.243, 3.16, 16.765], [1.719, 0.686, 8.614], [9.89, 1.905, 11.301], [7.378, 5.927, 11.73], [8.765, 0.982, 10.588], [5.147, 1.373, 10.332], [7.896, 0.336, 11.821], [2.967, 1.622, 6.045], [2.766, 3.223, 5.734], [8.082, 9.222, 9.013], [2.188, 3.916, 8.103], [7.967, 7.854, 9.876], [0.14, 1.908, 12.766], [8.873, 7.211, 5.486], [7.969, 4.474, 8.48], [9.904, 9.843, 5.474], [2.728, 4.519, 6.688], [2.255, 4.833, 14.925], [0.227, 0.651, 6.015], [0.451, 7.987, 6.856], [4.494, 1.259, 5.552], [5.887, 3.781, 11.242], [9.216, 10.202, 9.715], [8.306, 4.321, 10.028], [2.719, 8.279, 9.552], [1.533, 1.928, 9.681], [0.132, 6.311, 13.849], [8.563, 2.838, 6.092], [1.253, 0.763, 12.67], [8.208, 5.837, 6.063], [7.632, 1.779, 9.749], [2.876, 1.287, 7.64], [2.622, 10.411, 14.817], [8.455, 3.114, 7.706], [5.592, 3.574, 5.958], [3.664, 3.54, 10.04], [9.53, 8.482, 6.302], [0.432, 0.506, 7.631], [6.58, 5.996, 6.015], [1.726, 0.815, 5.353], [1.808, 7.325, 10.536], [4.114, 5.325, 6.949], [0.811, 6.047, 8.642], [7.326, 1.817, 5.677], [8.46, 7.117, 11.259], [5.551, 9.532, 12.455], [1.846, 9.995, 13.456], [4.289, 8.648, 12.036], [1.43, 6.865, 7.39], [4.641, 2.758, 11.034], [1.761, 5.754, 6.239], [7.409, 4.322, 11.386], [0.953, 3.196, 13.362], [8.563, 4.352, 5.407], [4.109, 8.376, 10.407], [5.712, 1.647, 7.791], [1.298, 4.539, 10.573], [5.797, 2.002, 6.22], [8.397, 8.109, 12.493], [2.737, 7.598, 8.02], [9.898, 2.016, 5.711], [7.896, 2.822, 23.6], [9.37, 9.821, 24.985], [6.229, 6.372, 15.329], [9.371, 2.821, 24.985], [1.532, 8.07, 23.882], [1.307, 8.21, 21.759], [0.165, 4.569, 25.352], [2.645, 6.32, 23.597], [6.559, 2.792, 15.976], [5.366, 6.322, 23.403], [8.224, 1.072, 25.413], [2.973, 4.571, 25.411], [7.894, 6.324, 23.601], [9.312, 9.5, 19.414], [5.437, 6.333, 21.346], [7.952, 8.033, 19.899], [0.165, 8.071, 25.355], [1.455, 4.51, 18.281], [5.365, 9.821, 23.404], [5.47, 2.92, 21.038], [1.391, 4.35, 21.648], [-0.004, 6.396, 21.242], [0.119, 2.82, 23.397], [5.413, 1.07, 25.36], [2.647, 2.821, 23.596], [8.225, 8.073, 25.414], [4.119, 2.82, 24.987], [4.117, 0.791, 18.028], [6.782, 1.072, 23.889], [2.972, 1.072, 25.41], [0.412, 8.825, 16.763], [7.382, 7.895, 17.74], [6.784, 4.572, 23.887], [6.688, 6.36, 19.844], [7.995, 4.751, 19.851], [5.884, 9.247, 17.672], [0.116, 9.82, 23.398], [4.272, 4.897, 20.619], [0.117, 6.321, 23.398], [8.226, 4.574, 25.412], [5.337, 9.737, 21.318], [6.78, 8.072, 23.89], [1.534, 4.569, 23.882], [9.206, 1.077, 21.26], [2.707, 9.253, 16.428], [-0.125, 9.922, 21.305], [1.213, 1.098, 21.783], [4.116, 9.82, 24.988], [3.563, 10.26, 20.551], [4.748, 9.248, 15.996], [1.764, 6.397, 20.051], [2.58, 8.252, 20.055], [1.533, 1.071, 23.881], [9.37, 6.321, 24.984], [9.268, 6.426, 19.629], [5.414, 4.57, 25.357], [6.732, 3.057, 19.548], [4.117, 6.32, 24.987], [5.368, 2.82, 23.403], [2.456, 4.367, 20.003], [3.572, 2.337, 15.304], [9.298, 8.094, 21.516], [2.972, 8.071, 25.409], [6.647, 8.102, 21.782], [0.164, 1.072, 25.352], [6.595, 4.543, 21.738], [6.322, 9.403, 19.651], [6.082, 1.097, 21.659], [-0.143, 2.636, 21.27], [2.644, 9.821, 23.597], [7.893, 9.822, 23.6], [5.412, 8.071, 25.362], [3.518, 8.552, 18.291], [0.063, 4.473, 15.02], [3.633, 2.54, 20.108], [6.561, 4.106, 14.295], [8.526, 7.861, 15.185], [7.966, 3.501, 12.662], [6.044, 1.998, 13.648], [7.665, 1.13, 13.453], [9.479, 1.637, 13.908], [8.385, 4.865, 15.107], [3.035, 3.364, 13.948], [9.36, 4.589, 21.43], [2.269, 7.609, 15.512], [7.799, 4.918, 17.784], [3.918, 6.391, 14.751], [2.803, 0.927, 19.203], [-0.057, 10.134, 17.948], [3.728, 2.492, 12.352], [2.828, 9.228, 12.466], [10.0, 6.268, 16.436], [0.534, 9.136, 13.903], [6.727, 8.242, 13.724], [4.158, 7.873, 21.176], [10.419, 7.681, 14.95], [7.153, -0.196, 14.6], [9.489, 3.332, 19.228], [8.04, 6.229, 16.373], [6.602, 0.468, 17.284], [1.696, 0.455, 17.563], [1.243, 9.872, 19.676], [4.574, 7.341, 13.02], [5.308, 1.038, 15.514], [1.153, 2.348, 19.377], [7.764, 2.378, 17.581], [4.519, 4.565, 13.837], [9.294, 0.824, 17.332]]}, "notes_on_the_results": {"known_limit": "Where our DFT code holds a lanthanide's 4f shell in the core, it uses pslibrary's PAW files with an added f projector. That projector was set by agreement with VASP, so a repeat in VASP isn't wholly independent. "}, "run_times": ["melt and quench of 2 cells with the learned potential PET-MAD, 64 runs (180 atoms): 2,581 to 5,042 s each on 4 vCPUs (AMD EPYC, Intel Xeon).", "r²SCAN relaxation in our DFT code, 128 runs (180 atoms): 157 to 736 s each on 16 vCPUs (AMD EPYC, Intel Xeon).", "HSE06 single point in our DFT code, 4 runs (180 atoms): 952 to 1,019 s each on 16 vCPUs (AMD EPYC)."]}